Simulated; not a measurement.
{"formula": "YTaFe4", "space_group": "F-43m", "property": "relaxed structure and formation energy", "method": {"name": "r²SCAN", "program": "dft", "known_error": "On magnetic metals in our tests, it missed measured formation enthalpies by 0.08 eV per atom and volumes by 2% on average. Its competing phases and elements may have used any of our builds. Put on one zero, their energies agreed within 0.13 meV per atom in nine of ten, but about one magnetic run in fifty ended in another state."}, "notes": ["A learned potential took the relaxation's first steps, and DFT finished it. No distortion of lower symmetry was looked for, except any that an order of spins or orbitals brings, so the crystal may be unstable against one.", "The values with spin–orbit coupling rest on a further run, with no atom moved and the spins started along c. All the others leave it out.", "The hull is built from a list of measured and predicted phases of these elements, in the same method. Most of those were relaxed by a learned potential and then loosely by DFT, which in a few left the potential's cell as it was.", "In our tests the cohesive energies of 22 transition metals missed by 0.4 eV per atom on average, and a compound carries its elements' errors in proportion.", "The states at the Fermi level are averaged over about 0.1 eV.", "The formation energy is relative to hcp Y (ferromagnetic in r²SCAN, unlike the real metal; the moments lower that metal by about 40 meV per Y atom), bcc Ta and ferromagnetic bcc Fe.", "Our list of phases has no other structure of this formula, so none was compared.", "r²SCAN puts the magnetic metals Cr, Fe and Co too low in energy beside many of their compounds, so one that has been made can seem unstable, most of all where that element is among its competing phases. In our tests, the formation energies of CoSb, Co₂P, Zr₂Co, HfCo₂, FeGe, FeSi and Cr₃Si lay about 0.1 to 0.2 eV per atom above measured ones, but those of Pt's alloys with Cr or Fe (CrPt₃, FePt, FePt₃ and Fe₃Pt) lay about as far below.", "The magnetic orders were compared without spin–orbit coupling, which is strong on Ta, and can change which is lowest.", "r²SCAN can give a metal moments that are too large, or that the real one lacks, and can choose the wrong order."], "values": {"formation_energy_eV_per_atom": 0.051, "energy_above_hull_meV_per_atom": 100, "cohesive_energy_eV_per_atom": 5.07, "band_gap_eV": 0.0, "states_at_fermi_level_per_eV_per_atom": 0.59, "unenhanced_sommerfeld_coefficient_mJ_per_K2_per_mol_of_atoms": 1.39, "density_g_per_cm3": 9.11, "volume_Å3_per_atom": 14.98, "magnetic_order": "ferrimagnetic", "kind_of_order_is_decided_in_this_method": true, "net_moment_μB_per_formula_unit": 7.36, "formation_energy_with_spin_orbit_eV_per_atom": 0.049, "band_gap_with_spin_orbit_eV": 0.0, "states_at_fermi_level_with_spin_orbit_per_eV_per_atom": 0.61, "dimensions_of_bonding": 3, "is_polar": false, "nearest_neighbours_Å": {"Fe–Fe": 2.51, "Ta–Fe": 2.95, "Y–Fe": 2.95}, "neighbours": {"Y": "12 Fe at 2.95 Å and 4 Ta at 3.08 Å", "Ta": "12 Fe at 2.95 Å and 4 Y at 3.08 Å", "Fe": "6 Fe (3 at 2.51 and 3 at 2.52 Å), 3 Ta at 2.95 Å and 3 Y at 2.95 Å [icosahedron]"}, "lowest_mixture_of_other_formulas": [{"formula": "TaFe2", "space_group": "P6_3/mmc", "share_of_atoms": 0.5, "formation_energy_eV_per_atom": -0.083, "structure_is_from": "the Materials Project"}, {"formula": "Y6Fe23", "space_group": "Fm-3m", "share_of_atoms": 0.42, "formation_energy_eV_per_atom": -0.017, "structure_is_from": "the Materials Project"}, {"formula": "Y", "share_of_atoms": 0.08}], "energy_above_that_mixture_meV_per_atom": 100}, "structure": {"cell": {"a": 7.11}, "sites": [["Y", "4a", 0, 0, 0], ["Ta", "4c", 0.25, 0.25, 0.25], ["Fe", "16e", 0.6246, 0.6246, 0.6246]], "relaxed_in": "r²SCAN", "before_relaxation": {"source": "a calculated one from the Alexandria database", "space_group": "F-43m", "cell": {"a": 7.053}, "sites": [["Y", "4a", 0, 0, 0], ["Ta", "4c", 0.25, 0.25, 0.25], ["Fe", "16e", 0.6242, 0.6242, 0.6242]]}}, "run_times": {"relaxation_and_ground_state": ["The learned potential PET-OMat, first guess at the structure, which DFT may not use (6 atoms): 10 s on 4 vCPUs (AMD EPYC).", "r²SCAN single point (6 atoms, 5×5×5 k-mesh, spin-polarised): 14 s on 4 vCPUs (Intel Xeon).", "r²SCAN relaxation (6 atoms, 432 k-points, spin-polarised, 5 steps): 19 s on 4 vCPUs (Intel Xeon).", "r²SCAN relaxation, 2 runs (12 atoms, spin-polarised): 22 s (200 k-points, 2 steps) and 39 s (216 k-points, 9 steps) on 16 vCPUs (AMD EPYC).", "r²SCAN single point, 15 runs: from 6 s (6 atoms, 7×7×7 k-mesh, light settings) to 29 s (6 atoms, 7×7×7 k-mesh, spin-polarised, light settings) on 4 vCPUs, summing to 3.4 min.", "r²SCAN single point, 2 runs (12 atoms, spin-polarised): 17 s (216 k-points, light settings) and 28 s (500 k-points) on 16 vCPUs (AMD EPYC).", "r²SCAN single point with band energies (6 atoms, 1,024 k-points, bands at 96 k-points, spin-polarised): 37 s on 4 vCPUs (Intel Xeon).", "r²SCAN single point with density of states (6 atoms, 6×6×6 k-mesh, 12×12×12 k-mesh for the density of states, spin-polarised): 16 s on 4 vCPUs (AMD EPYC).", "r²SCAN+SOC single point with density of states (6 atoms, 6×6×6 k-mesh, 12×12×12 k-mesh for the density of states): 20 s on 16 vCPUs (AMD EPYC).", "Together these used 54 vCPU-minutes."]}}